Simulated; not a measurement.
{"formula": "NdRh2P2", "space_group": "P4/nmm", "property": "optical response and colour of a metal", "method": {"name": "r²SCAN", "program": "our DFT code", "known_error": "In our tests on 21 metals, its reflectance near 633 nm missed the measured one by 4 percentage points in the median, but by 19 to 28 in copper, TiN and AuAl₂, and in an earlier test by 38 in VN."}, "notes": ["The spectrum is that of independent particles, without local fields or spin–orbit coupling. The free electrons' damping isn't calculated, but taken as 0.1 eV. The transitions between bands are smeared by 0.1 eV, and their lifetimes, which would smooth peaks and dips, are left out.", "A reflectance is a flat surface's at normal incidence, and the colour is that of its mirror reflection in daylight. They and ε are means over polarisations. The film is free-standing and has that mean ε, and the sunlight is AM1.5G. The sphere is far smaller than the wavelength, and a value for a range is a mean over photon energy.", "The 4f electrons of Nd are held in the core, so every transition from or to them is missing.", "The lowest plasmon is taken as the first energy at which ε₁ rises through zero with an ε₂ under 2, or under 5 if that zero is sharp. The strongest peak of energy loss can lie far higher. Over 8 eV ε₁ often grazes zero, so the plasmon can be many eV wide, and another zero could have counted. Its energy hasn't been tested against measurement.", "The remaining notes are on the crystal's structure and ground state.", "Nd is calculated as trivalent, with its 4f electrons held in the core, so their moment and levels are left out. Its PAW file is pslibrary's, regenerated with an added f projector that was set by agreement with VASP."], "caution": "The crystal's structure or ground state is in some doubt; see the notes after the results.", "values": {"unscreened_plasma_energy_of_free_electrons_eV": 3.54, "least_unscreened_plasma_energy_over_polarisations_eV": 2.67, "polarisation_of_plasmon_and_onset": "across c", "lowest_plasmon_eV": 18.98, "interband_onset_eV": null, "reflectance_percent": {"450 nm": 42, "550 nm": 46, "633 nm": 49, "650 nm": 49}, "permittivity_at_633_nm": {"ε1": 2.0, "ε2": 18}, "interband_ε2": {"0.5 eV": 45, "0.75 eV": 34, "1 eV": 22, "1.25 eV": 18, "1.5 eV": 20, "2 eV": 17, "3 eV": 14, "5 eV": 8.5}, "colour_CIELAB": {"L*": 74, "a*": 3, "b*": 4, "C*": 5}, "sunlight_absorbed_by_an_opaque_piece_percent": 48, "daylight_through_a_10_nm_film_percent": 31, "width_of_hyperbolic_range_eV": 0.0, "absorption_of_a_small_sphere_in_water_um2_per_um3": {"400 to 700 nm": 15, "700 to 1350 nm": 6.4}, "mean_interband_ε2_from_800_to_2500_nm": 26}, "structure": {"origin_choice": 2, "cell": {"a": 4.158, "c": 9.539}, "sites": [["Nd", "2c", 0.25, 0.25, 0.2582], ["Rh", "2a", 0.75, 0.25, 0], ["Rh", "2c", 0.25, 0.25, 0.6108], ["P", "2b", 0.75, 0.25, 0.5], ["P", "2c", 0.25, 0.25, 0.862]], "relaxed_in": "r²SCAN", "starting_structure": "a calculated one from the Materials Project"}, "ground_state": {"method": "r²SCAN", "program": "our DFT code", "energy_above_hull_meV_per_atom": 8, "magnetic_order_without_4f_moments": "none"}, "notes_on_the_results": {"notes": ["The free electrons' plasma energy is 3.54 eV (3.9 across c and 2.7 along c). The plasmon is given for light polarised across c, where the crystal conducts best. That polarisation's ε₁ first rises through zero at 1.21 eV, but with an ε₂ of 18 that is too damped to count as a plasmon. The lowest zero that is sharp, or has little loss, is the plasmon at 18.98 eV.", "For light polarised across c, the ε₂ of the transitions between bands is already over 1 at 0.3 eV, the lowest energy that is looked at, so no onset is given. A clear window, in which it stays under 1 just above the plasmon, is looked for only where the plasmon lies under 5 eV.", "At 633 nm, by axis, ε is 3.3 + 14i across c and −0.74 + 24i along c. Depending on the polarisation, it reflects 45% across c and 57% along c, a contrast of 12 points.", "The absorption of a small sphere of it in water has no strong, clear peak between 0.5 and 5 eV, but rises to 50 μm² per μm³ by 5 eV. The sphere's plasmon needs ε₁ near −3.5 and a small ε₂.", "From 1.93 eV to 2.46 eV, ε₁ is negative for one polarisation and positive for another, and that is the widest of several such stretches. But to count as hyperbolic it has to be larger in size than ε₂ in both, and no such range is 0.05 eV wide. Within that stretch it comes nearest at 2.12 eV, where ε is 3.7 + 14i across c and −4.0 + 18i along c.", "The remaining notes are on the crystal's structure and ground state.", "Learned potentials relaxed some other structures of this formula and put them higher, and DFT didn't calculate them, so one may still be lower."]}, "run_times": {"this_property": ["Our DFT code, r²SCAN single point with independent-particle optics (10 atoms, 384 k-points, 80 empty bands): 16 min on 4 vCPUs (AMD EPYC)."]}}